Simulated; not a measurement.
{"formula": "CsPb(BF4)Cl2", "space_group": "P-4m2", "property": "band gap", "method": {"name": "HSE06, without phonons or spin–orbit coupling, but for the values that name the coupling", "program": "dft", "known_error": "In our tests on ten halides of Tl or Pb, HSE06 without spin–orbit coupling missed the measured gap by 0.3 eV on average, either way."}, "notes": ["HSE06's band edges were sought on its k-mesh, at points where the ground state's bands lie at or near their edges, and where its own levels pointed to a narrower gap. So a place that symmetry doesn't fix is usually taken from those bands, and is only rough.", "The change that spin–orbit coupling makes to the gap is from HSE06 made self-consistent with it.", "In our tests on five halides of Tl or Pb, HSE06's gap with the coupling was 0.4 to 1.0 eV narrower than the measured one.", "Coordinates of k are in the reciprocal axes of the conventional cell."], "structure": {"cell": {"a": 5.456, "c": 6.699}, "sites": [["Cs", "1a", 0, 0, 0], ["Pb", "1c", 0.5, 0.5, 0.5], ["B", "1b", 0.5, 0.5, 0], ["Cl", "2g", 0, 0.5, 0.3729], ["F", "4k", 0.2909, 0.5, 0.878]], "relaxed_in": "r²SCAN", "starting_structure": "a calculated one from the Alexandria database"}, "values": {"band_gap_eV": 4.45, "gap_type": "indirect", "valence_top_at": "M", "conduction_bottom_at": "near k = (0.3, 0.3, 0.5)", "least_direct_gap_eV": 4.61, "least_direct_gap_at": "A", "band_gap_with_spin_orbit_eV": 3.31, "least_direct_gap_with_spin_orbit_eV": 3.53}, "ground_state": {"method": "r²SCAN", "program": "dft", "energy_above_hull_meV_per_atom": 21, "band_gap_eV": 3.98, "band_gap_with_spin_orbit_eV": 2.84, "magnetic_order": "none"}, "run_times": {"this_property": ["HSE06 single point with band energies, 2 runs (9 atoms): 18 s (3×3×3 k-mesh, bands at 4 k-points) and 19 s (32 k-points, bands at 1 k-point) on 16 vCPUs (Intel Xeon).", "HSE06+SOC single point with band energies (9 atoms, 3×3×3 k-mesh, bands at 4 k-points): 89 s on 16 vCPUs (Intel Xeon).", "Together these used 34 vCPU-minutes."]}}